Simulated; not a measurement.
{"formula": "Li2GeO3", "space_group": "Cmc2_1", "property": "the optical frequencies, with the atoms that move in each", "method": {"name": "lattice dynamics at Γ, starting from the crystal as relaxed in SCAN", "program": "VASP 6.6.1", "run_in": "SCAN", "as_run": ["VASP calculated the vibrations at Γ from displacements in SCAN, for the relaxed crystal."], "in_general": "The harmonic frequencies at the zone centre of the primitive cell are calculated in the ground state's own method and magnetic order, for a metal or an insulator. They leave out the longitudinal shift, anharmonicity and the rest of the zone, so they can't show that a crystal is stable. Against 15 or more crystals' measurements, r²SCAN's and HSE06's highest frequency was typically 2 or 3% off, more if soft. Our DFT code gives the force constants, or VASP the forces on displaced atoms, from which our own scripts take them. The scripts impose the crystal's symmetry and the acoustic sum rule, and find the modes."}, "notes": ["VASP calculated the vibrations at Γ from displacements in SCAN, for the relaxed crystal."], "structure": {"cell": {"a": 9.579, "b": 5.446, "c": 4.85}, "sites": [["Li", "8b", 0.175, 0.1587, 0], ["Ge", "4a", 0, 0.3207, 0.4921], ["O", "4a", 0, 0.3644, 0.8641], ["O", "8b", 0.1536, 0.1809, 0.3978]], "relaxed_in": "SCAN", "starting_structure": "a measured one from the Crystallography Open Database"}, "values": {"lowest_optical_vibration_at_Γ_in_cm⁻¹": 154, "highest_vibration_at_Γ_without_the_longitudinal_shift_in_cm⁻¹": 824}, "notes_on_the_results": {"notes": ["Optical vibrations at Γ in cm⁻¹, each with the element that has the largest share of its kinetic energy: 154 (62% Ge), 172 (52% Ge), 250 (89% O), 254 (72% Ge), 263 (87% O), 265 (40% O), 284 (54% O), 299 (64% O), 302 (73% O), 323 (56% O), 353 (67% Li), 376 (64% Li), 379 (84% Li), 379 (50% O), 396 (58% O), 401 (75% O), 406 (68% O), 454 (74% Li), 469 (75% Li), 476 (82% Li), 493 (79% O), 503 (83% Li), 511 (91% Li), 513 (91% Li), 519 (73% Li), 520 (77% Li), 561 (81% O), 672 (94% O), 717 (89% O), 800 (96% O), 818 (91% O), 824 (79% O), 824 (79% O). In a polar crystal these are the transverse frequencies.", "Each element's frequency in cm⁻¹, if one of its atoms moved in every primitive cell, all in step, with the other atoms held, as a root mean square over sites and directions: Li 433, Ge 365 and O 518. The root mean square of all the frequencies at Γ, with the three acoustic ones as zero, is 468 cm⁻¹."]}, "run_times": {"this_calculation": ["VASP, SCAN forces in one displaced cell for Γ phonons, 20 runs (12 atoms, 96 k-points): 80 s to 3.5 min each on 16 vCPUs, summing to 39 min."]}}